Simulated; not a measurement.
{"formula": "V3Ni", "space_group": "Pm-3n", "property": "a calculation that gave no result", "of": {"calculation": "the phonons' Boltzmann equation", "settings": {"functional": "r2SCAN", "temperature": 300, "grain": 100}}, "method": {"name": "the phonons' Boltzmann equation, for the crystal as relaxed in r²SCAN", "program": "dft"}, "caution": "The crystal's structure or ground state is in some doubt; see the notes after the results.", "structure": {"cell": {"a": 4.641}, "sites": [["V", "6c", 0.25, 0, 0.5], ["Ni", "2a", 0, 0, 0]], "relaxed_in": "r²SCAN", "starting_structure": "a calculated one from the Materials Project"}, "ground_state": {"method": "r²SCAN", "program": "dft", "energy_above_hull_meV_per_atom": 0, "magnetic_order": "antiferromagnetic"}, "notes_on_the_results": {"notes": ["The conductivity isn't settled, since in 2 of the first 2 pairs of displaced supercells the electrons settled with other magnetic moments than the crystal's at rest. The supercells have other k-points and another smearing than the ground state, which can change a metal's moments too.", "The remaining notes are on the crystal's structure and ground state.", "DFT often gives a metal weak moments that the real one lacks, so this one's may not be real."]}, "run_times": {"this_calculation": ["Drawing of randomly displaced supercells: 1 s on 4 vCPUs (Intel Xeon).", "r²SCAN single point, with its SCF unconverged, 2 runs (40 atoms, 72 k-points, spin-polarised): 29 to 47 min each on 16 vCPUs.", "r²SCAN single point, 4 runs (72 k-points, spin-polarised): from 5.6 min (24 atoms) to 2.7 h (40 atoms) on 32 vCPUs, summing to 4.2 h.", "Together these used 156 vCPU-hours."]}}